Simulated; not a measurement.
{"formula": "Ba6AuIn", "space_group": "R-3", "property": "a calculation that gave no result", "of": {"calculation": "a calculation of field gradients", "settings": {"element": "Au", "spin_orbit": false}}, "method": {"name": "a calculation of field gradients, for the crystal as relaxed in r²SCAN", "program": "dft"}, "caution": "The crystal's structure or ground state is in some doubt; see the notes after the results.", "structure": {"cell": {"a": 8.326, "c": 23.15}, "sites": [["Ba", "18f", 0.0058, 0.3526, 0.584], ["Au", "3a", 0, 0, 0], ["In", "3b", 0, 0, 0.5]], "relaxed_in": "r²SCAN", "starting_structure": "a calculated one from the Alexandria database"}, "ground_state": {"method": "r²SCAN", "program": "dft", "energy_above_hull_meV_per_atom": 89, "magnetic_order": "antiferromagnetic"}, "notes_on_the_results": {"notes": ["The electrons settled in another state when they were calculated again.", "The remaining notes are on the crystal's structure and ground state.", "Only some starts reach its moments, and DFT often gives such a metal moments that the real one lacks, so this one's may not be real."]}, "run_times": {"this_calculation": ["r²SCAN single point with electric field gradients (16 atoms, 108 k-points, spin-polarised, 800 eV cutoff): 8.0 min on 16 vCPUs (Intel Xeon)."]}}